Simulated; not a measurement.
{"formula": "LaP2", "space_group": "Cc", "property": "surface energy and band edges", "of": {"face": "(0 1 0)", "termination": "P, with La at 0.23 Å beneath it as cut"}, "method": {"name": "r²SCAN on a slab, with HSE06 for the band edges that are marked so", "program": "dft", "known_error": "In our tests on ten faces, ionisation energies were on average 0.4 eV off in HSE06 and 0.8 in r²SCAN, and up to 1.1 and 1.7 too low (MgO), and seven faces' affinities 0.3 and 0.4 eV off on average, and up to 0.9 and 1.2; the surface energy is untested."}, "notes": ["The band edges given are the crystal's own.", "Broken P–P bonds may be left dangling, and a face that rebonds can have a far lower energy and other band edges.", "The surface stress is rough: in our test on one face of a metal, it went from 0.8 to 1.9 N/m with the mesh and the thickness.", "The cut parts a slightly buckled plane of atoms, and a face that ends in the whole plane can have very different values.", "The cut breaks 20.1 La–P (2.94 to 3.38 Å) and 2.5 P–P (2.21 Å) bonds per nm², besides 2.5 La–La (3.87 Å) contacts, for the two new faces together.", "The slab is bare and stoichiometric. A learned potential (PET-OMat) chose its cut and starting positions, from which r²SCAN relaxed it, with its middle held. A reconstruction may have been missed."], "caution": "Some of these results are doubtful; see the notes after them.", "values": {"surface_energy_J_per_m2": 0.99, "ionisation_energy_eV": 3.73, "electron_affinity_eV": 2.99, "ionisation_energy_hse06_eV": 3.94, "electron_affinity_hse06_eV": 2.92, "work_function_eV": 3.54, "gap_at_face_eV": 0.0, "tensile_surface_stress_averaged_over_directions_N_per_m": 0.5, "outer_atoms_move_out_from_slab_middle_A": {"P": 0.04}}, "structure": {"cell": {"a": 12.598, "b": 14.034, "c": 8.881, "beta": 134.65}, "sites": [["La", "4a", 0, 0.0376, 0], ["La", "4a", 0.1036, 0.4572, 0.9107], ["La", "4a", 0.1766, 0.2279, 0.7529], ["La", "4a", 0.3802, 0.1919, 0.5569], ["P", "4a", 0.0639, 0.1332, 0.3556], ["P", "4a", 0.2046, 0.3794, 0.3185], ["P", "4a", 0.294, 0.1289, 0.1459], ["P", "4a", 0.3135, 0.0346, 0.9538], ["P", "4a", 0.3213, 0.3722, 0.6552], ["P", "4a", 0.3954, 0.3691, 0.105], ["P", "4a", 0.4619, 0.2443, 0.3068], ["P", "4a", 0.4652, 0.1152, 0.9607]], "relaxed_in": "r²SCAN", "starting_structure": "a measured one from the Crystallography Open Database", "slab": {"atoms": 72, "thickness_A": 21.1, "surface_cell": {"a": 8.88, "b": 8.96, "gamma": 90.2}}}, "ground_state": {"method": "r²SCAN", "program": "dft", "energy_above_hull_meV_per_atom": 0, "magnetic_order": "none"}, "notes_on_the_results": {"notes": ["The face has states of its own at the Fermi level. Moments or a larger reconstruction could open a gap and lower the energy.", "HSE06 was run on a mesh that is coarse for a slab with no gap, so its band edges are less sure.", "Another cut of this face gives 0.9 J/m².", "The remaining notes are on the crystal's structure and ground state.", "At its size, the gap in r²SCAN is typically 20 to 40% too narrow, by our tests, and can be under half the real one."]}, "run_times": {"this_property": ["The learned potential PET-OMat, first guess at the structure, which DFT may not use (24 atoms): 8 s on 4 vCPUs (AMD EPYC).", "The learned potential PET-OMat, screening and relaxations of candidate slabs, 5 runs: from 61 s (at most 128 atoms, 1 face) to 4.6 min (at most 128 atoms, 12 faces) on 16 vCPUs, summing to 11 min.", "r²SCAN single point, 31 runs: from 20 s (48 atoms, 4 k-points, cell with vacuum) to 5.7 min (72 atoms, 42 k-points, cell with vacuum) on 16 vCPUs (AMD EPYC), summing to 79 min.", "r²SCAN single point, 5 runs (cell with vacuum): from 5.5 min (120 atoms, 30 k-points) to 9.9 min (144 atoms, 24 k-points) on 32 vCPUs (AMD EPYC), summing to 36 min.", "r²SCAN relaxation in a fixed cell, 10 runs (cell with vacuum): from 84 s (48 atoms, 9 k-points, 8 steps) to 9.0 min (96 atoms, 6 k-points, 14 steps) on 16 vCPUs (AMD EPYC), summing to 45 min.", "r²SCAN single point with band energies, 3 runs (cell with vacuum): from 3.2 min (72 atoms, 16 k-points, bands at 20 k-points) to 8.6 min (144 atoms, 6 k-points, bands at 14 k-points) on 16 vCPUs (AMD EPYC), summing to 20 min.", "r²SCAN single point with band energies, 2 runs (24 atoms, bands at 1 k-point): 39 s (3×3×3 k-mesh) and 55 s (36 k-points) on 4 vCPUs (AMD EPYC).", "r²SCAN single point with band energies (120 atoms, 30 k-points, bands at 14 k-points, cell with vacuum): 7.2 min on 32 vCPUs (AMD EPYC).", "HSE06 single point with band energies (24 atoms, 3×3×3 k-mesh, bands at 1 k-point): 44 s on 32 vCPUs (AMD EPYC).", "HSE06 single point, 2 runs (cell with vacuum): 63 min (72 atoms, 6 k-points) and 2.4 h (96 atoms, 4 k-points) on 32 vCPUs.", "HSE06 single point, 2 runs (48 atoms, cell with vacuum): 22 min (4 k-points) and 90 min (9 k-points) on 16 vCPUs (AMD EPYC).", "Together these used 204 vCPU-hours.", "These runs were for 8 cuts of its faces together."]}}